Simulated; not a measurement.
{"formula": "NiPdO3", "space_group": "R-3", "property": "effective masses", "method": {"name": "r²SCAN+U without spin–orbit coupling or phonons, as the bare bands' conductivity masses, averaged over each edge's carriers at 300 K", "program": "The DFT code and BoltzTraP2 26.3.1"}, "notes": ["A carrier's mass is the harmonic mean over directions.", "The distance to the next band is the least at one k-point, among the states within 0.1 eV of the edge.", "The moments are held in their order, which a real crystal may have lost at 300 K. Another order, even of nearly the same energy, can halve or double a heavy mass.", "These masses can depend strongly on the U, and with the same U two codes differed by a quarter in one of our tests. Real carriers in such a crystal may hop as small polarons, which are left out.", "Coordinates of k are in the reciprocal axes of the conventional cell.", "The remaining notes are on the crystal's structure and ground state.", "In our tests on oxides of divalent Mn or Ni, the gap in r²SCAN with a U was mostly too narrow, by up to 1.8 eV.", "r²SCAN+U can choose the wrong magnetic order, or give one to a crystal that really has none."], "caution": "Some of these results are doubtful; see the notes after them.", "values": {"electron_mass_mₑ": 2.5, "electron_masses_by_direction_mₑ": {"in the ab plane": 3.0, "along c": 1.9}, "electron_density_of_states_mass_mₑ": 8.8, "effective_density_of_conduction_states_at_300_K_per_cm3": 6.5e+20, "conduction_bottom_at": "near k = (0.2, 0.38, 0.94)", "distance_to_the_next_conduction_band_of_its_spin_eV": 0.22, "hole_mass_mₑ": 3.7, "hole_masses_by_direction_mₑ": {"in the ab plane": 3.3, "along c": 4.8}, "hole_density_of_states_mass_mₑ": 11, "effective_density_of_valence_states_at_300_K_per_cm3": 8.9e+20, "valence_top_at": "near k = (0.41, 0.02, 0.68)", "distance_to_the_next_valence_band_of_its_spin_eV": 0.01}, "structure": {"cell": {"a": 5.096, "c": 13.755}, "sites": [["Ni", "6c", 0, 0, 0.1434], ["Pd", "6c", 0, 0, 0.3429], ["O", "18f", 0.0071, 0.3076, 0.2507]], "relaxed_in": "r²SCAN+U (U = 2.4 eV on Ni)", "starting_structure": "a guess, made by putting other elements into another crystal's structure, and relaxing or resizing it with learned potentials"}, "ground_state": {"method": "r²SCAN+U", "program": "dft", "energy_above_hull_meV_per_atom": 0, "magnetic_order": "antiferromagnetic"}, "notes_on_the_results": {"notes": ["HSE06 puts the valence top at zone-boundary point k = (0.5, 0, 0.5), so the holes' masses may differ from these."], "on_the_method": {"known_error": "We have no test on magnets or on bands as narrow as its holes', whose masses depend strongly on the functional and the U, and whose real carriers often hop as small polarons."}}, "run_times": {"this_property": ["r²SCAN+U single point with band energies, 6 runs (10 atoms, 432 k-points, spin-polarised): from 9 s (bands at 2 k-points) to 29 s (bands at 320 k-points) on 16 vCPUs (AMD EPYC), summing to 1.9 min.", "BoltzTraP2, band interpolation and Boltzmann transport (10 atoms, 12 bands, 603 irreducible k-points): 18 s on 4 vCPUs (Intel Xeon).", "Together these used 32 vCPU-minutes."]}}